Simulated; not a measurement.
{"title": "On bare α-Fe₂O₃(01-12), one Fe atom takes 1 HCOO", "sort": "removal by an acid", "process": "A model of a step in thermal atomic layer etching. Materials and reagents are varied systematically, so this pair needn't be a known or workable etch.", "surface": "bare α-Fe₂O₃(01-12). The reacting atom is one of the top Fe atoms, chosen for its low coordination. It starts with 5 O as neighbours.", "notation": "Each energy is that of its equation's right side less the left, so it's negative where energy is released. What isn't in square brackets is a gas.", "series": [{"series": "On oxides, a metal atom takes 1 HCOO", "what_changes": "the surface", "here": "bare α-Fe₂O₃(01-12)"}, {"series": "On bare α-Fe₂O₃(01-12), one Fe atom takes 1 of an anionic ligand", "what_changes": "the ligand", "here": "HCOO"}, {"series": "On bare α-Fe₂O₃(01-12), one Fe atom takes one HCOO after another", "what_changes": "their number", "here": 1}], "method": {"slab": "The slab was cut from the crystal, at r²SCAN+rVV10's lattice, as a stoichiometric and nonpolar one whose ending the learned potential PET-MAD chose. Both its sides were relaxed in r²SCAN+rVV10 before its lowest atoms were held. Its ions start in high spin, in an antiferromagnetic order. The searches for lower electronic states keep that order, and no Hubbard U is used. For this record DFT relaxed all but the 50 held atoms of the slab's 150 (Fe₆₀O₉₀), in a periodic cell of 11.36 by 11.91 Å at 86° (1.35 nm²) that is 30 Å high.", "dft": "Plane-wave PAW DFT in our DFT code, with a cutoff of 570 eV (around which the plane waves fade out), the Γ point alone, Gaussian smearing of 0.02 eV and a dipole correction. Each gas is one molecule in a box, at the same cutoff. Structures were converged on r²SCAN+rVV10's own forces, to 0.03 eV/Å unless a doubt says otherwise, by our optimiser, in which a learned potential only chooses the next point. Each energy is then a single point with a search for lower electronic states, magnetic ones included. The values in HSE06-D3(BJ), rev-vdW-DF2, RPBE and ωB97M-V are such single points on r²SCAN+rVV10's structures, and not those methods' own minima or saddles. RPBE has no dispersion term, so can put a state that dispersion binds, as it does a large adsorbed molecule, far too high.", "search": "Each changed surface was searched with the potential PET-MAD-S 1.6, learned from r²SCAN without spin, with D3(BJ) added, in 432 relaxations from random starts, short hot dynamics, ligands placed anew, hops of anions and hops of protons. That potential was shown Ga in place of Fe. The lowest forms were then annealed and ranked again by a second learned potential, for further starts. Only forms in which every ligand is whole and bonded to the reacting atom, and no other metal atom has moved by over 1.6 Å, were counted. Those counts include a deeper search, from new starts and with more moves of anions, for the surface with 1 HCOO on its Fe atom and 1 H on its O atoms. Molecules' shapes and spins were searched with the learned potential OrbMol-v2. DFT relaxed the lowest one or few of each, and its own lowest is given. A lower form may exist."}, "known_errors": ["This sort missed our check against whether acetylacetone etches oxide powders continuously, a little or not at all, which tests only an order. Over 9 cases, the energy of an atom's whole removal from one flat face in r²SCAN+rVV10 put 7 of 20 like pairs (35%) in the measured order, where the mark was 75% and chance gives 50%. So these energies alone don't tell which oxides an acid etches. No other acid was tested. Split afterwards, 4 of 6 pairs of one valence were right, but only 3 of the other 14. The likely reason is that these energies lack the entropy of the gas that is used up, and so favour a metal that takes more ligands.", "A search with twice the effort and another seed led DFT to a form of one of the changed surfaces over 0.1 eV lower in 11 of 46 repeated cases (by up to 1.33 eV). Those repeats were made without any deeper search. On halides, slabs with 1.5 to 2.1 times the atoms changed 12 cases' energies by 0.076 eV on average (2.1% of their mean size), and by at most 0.22. VASP, on the same structures and where it found the same total moments, changed 26 cases' energies by 0.035 eV on average (1.3% of their mean size), and by at most 0.18. A finer k-mesh changed 24 cases' energies by 0.007 eV on average (0.2% of their mean size), and by at most 0.08.", "With two or more ligands on the atom, one search alone can miss a far lower form. ", "Molecules and crystals passed our check of the changes between like cases, against measured or tabulated enthalpies, which include the vibrations that these energies lack. r²SCAN+rVV10's mean errors, with their shares of the enthalpies' mean size, were 0.17 eV (5%) for 19 sublimations of halides, 0.10 eV (9%) for 13 gaseous dimers and adducts, 0.31 eV (33%) for 9 gas reactions that each exchange two to four F for Cl (half of it from InF₃ alone) and 0.33 eV (35%) for 4 reactions that form gaseous acetylacetonates. In the first two groups its values mostly lie above the enthalpies. On r²SCAN+rVV10's structures the four shares were 4, 8, 50 and 52% in HSE06-D3(BJ); 11, 10, 39 and 46% in rev-vdW-DF2; 43, 42, 41 and 53% in RPBE; 4, 5, 35 and 24% in ωB97M-V.", "Energies are electronic ones, extrapolated to no smearing, with no zero-point, thermal or entropy terms and no spin–orbit coupling. They hold for this slab and coverage, and the slab's size wasn't varied for this case.", "These are differences between minima. No barrier was calculated, nor any decomposition of the ligands, and each gas is the one written molecule, though some would condense or form larger ones."], "values": [{"quantity": "energy to take up the last ligand from its acid", "definition": "[the starting surface] + HCOOH → [the surface with 1 HCOO on its Fe atom and 1 H on its O atoms]", "eV": {"r²SCAN+rVV10": -2.23, "HSE06-D3(BJ)": -2.21, "rev-vdW-DF2": -1.63, "RPBE": -0.91, "ωB97M-V": -2.48}, "agreement": "The 4 methods with dispersion agree on the sign, and span 0.85 eV, or 38% of r²SCAN+rVV10's value. RPBE, without dispersion, has the same sign as r²SCAN+rVV10."}], "notes": ["HSE06-D3(BJ)'s values are less sure, since the program warned of the starting surface and the surface with 1 HCOO on its Fe atom and 1 H on its O atoms (dispersion reference change).", "D3's coefficients for Fe switch near these structures, by a step of about 0.14 eV for each such atom, so HSE06-D3(BJ)'s values, and any that build on them, are less sure."], "states": {"about": "All of these are r²SCAN+rVV10's, unless a key names another method. An atom's number is its place in the cell, and a bonded neighbour is any atom within about 1.3 times the sum of the covalent radii. Atoms' moments are Hirshfeld's. A slab's gap and edges are those of the whole thin slab at its k-points, surface states and underside included, so they aren't the material's own. The dipole is the whole cell's, and is positive where its positive end is on top. Numbers differ from state to state. Positions are those of the reacting atom, its ligands and their bonded neighbours, or of the atoms around a vacancy, with the vacuum along +z.", "each": [{"state": "the starting surface", "formula": "Fe₆₀O₉₀", "bonded_neighbours_Å": {"Fe35": "O137 1.84, O134 1.89, O103 1.97, O101 1.98, O102 2.18"}, "bonds_that_tie_it_to_the_surface_Å": {"Fe35": [1.84, 1.89, 1.97, 1.98, 2.18]}, "bader_charges_e": {"Fe35": 1.76}, "moments_muB": {"cell": 0.0, "Fe35": -3.85, "sizes on the other Fe": "3.85 to 3.90"}, "gap_eV": {"r²SCAN+rVV10": 1.35, "HSE06-D3(BJ)": 3.24}, "band_edges_from_the_vacuum_eV": {"r²SCAN+rVV10": {"highest_filled": -5.79, "lowest_empty": -4.45}, "HSE06-D3(BJ)": {"highest_filled": -6.78, "lowest_empty": -3.55}}, "dipole_e_Å": 0.01, "positions_Å": "Fe35 8.18 10.28 15.08; O101 9.91 11.05 14.50; O102 9.13 8.40 14.50; O103 7.46 10.23 13.24; O134 6.82 9.03 15.50; O137 7.30 11.84 15.50"}, {"state": "the surface with 1 HCOO on its Fe atom and 1 H on its O atoms", "formula": "Fe₆₀CH₂O₉₂", "other_starts_relaxed_by_dft_lie_higher_by_eV": [0.0, 0.07], "bonded_neighbours_Å": {"Fe35": "O137 1.86, O101 1.95, O153 2.01, O134 2.10, O103 2.12, O102 2.20", "H155": "O134 0.97"}, "bonds_that_tie_it_to_the_surface_Å": {"Fe35": [1.86, 1.95, 2.1, 2.12, 2.2]}, "ligands'_bonds_to_metal_atoms_Å": ["HCOO: O151–Fe36 2.02, O153–Fe35 2.01"], "rise_from_its_starting_place_Å": 0.17, "bader_charges_e": {"Fe35": 1.84, "O151": -1.27, "O153": -1.24, "sum over the ligands": -0.7}, "moments_muB": {"cell": 0.0, "Fe35": -3.95, "sizes on the other Fe": "3.83 to 3.92"}, "gap_eV": {"r²SCAN+rVV10": 1.28, "HSE06-D3(BJ)": 3.14}, "band_edges_from_the_vacuum_eV": {"r²SCAN+rVV10": {"highest_filled": -5.65, "lowest_empty": -4.36}, "HSE06-D3(BJ)": {"highest_filled": -6.66, "lowest_empty": -3.52}}, "dipole_e_Å": 0.09, "positions_Å": "Fe35 8.35 10.31 15.25; Fe36 9.37 6.59 15.31; O101 9.96 11.08 14.47; O102 9.12 8.42 14.43; O103 7.47 10.16 13.33; O134 6.75 9.00 15.62; O137 7.32 11.84 15.49; O151 8.83 7.50 17.03; C152 9.26 8.60 17.50; O153 9.07 9.74 17.04; H154 9.85 8.54 18.43; H155 7.03 8.31 16.24"}, {"state": "HCOOH", "formula": "CH₂O₂", "bonded_neighbours_Å": {"H1": "O2 0.97"}, "bader_charges_e": {"H1": 0.59, "O4": -1.21}}]}, "run_times": ["r²SCAN+rVV10 relaxation in our DFT code, with the learned potential PET-MAD choosing the steps, 4 runs (150 to 155 atoms): 288 to 1,102 s each on 16 vCPUs (AMD EPYC, Intel Xeon).", "r²SCAN+rVV10 single point in our DFT code, with a search for lower electronic states, 4 runs (150 to 155 atoms): 230 to 1,077 s each on 16 vCPUs (AMD EPYC, Intel Xeon).", "search for low forms with the learned potential PET-MAD and D3(BJ), 4 runs (152 to 155 atoms): 1,814 to 3,740 s each on 16 vCPUs (AMD EPYC, Intel Xeon).", "search for low forms with the learned potential PET-MAD and D3(BJ) (150 atoms): 2,858 s on 32 vCPUs (AMD EPYC).", "rev-vdW-DF2 single point in our DFT code, with a search for lower electronic states, 2 runs (150 to 155 atoms): 80 to 152 s each on 16 vCPUs (AMD EPYC, Intel Xeon).", "RPBE single point in our DFT code, with a search for lower electronic states, 2 runs (150 to 155 atoms): 80 to 103 s each on 16 vCPUs (AMD EPYC).", "HSE06-D3(BJ) single point in our DFT code, with a search for lower electronic states (150 atoms): 29 s on one H200.", "ωB97M-V single point in our DFT code, with a search for lower electronic states, 2 runs (150 to 155 atoms): 61 to 96 s each on one H100.", "anneals by molecular dynamics, and relaxations with a learned potential, and not DFT (155 atoms): 113 s on one shared H100.", "HSE06-D3(BJ) single point in our DFT code, with a search for lower electronic states (155 atoms): 39 s on one H100.", "search for a molecule's low forms with the learned potential OrbMol-v2 (5 atoms): 11 s on 8 vCPUs (AMD EPYC).", "r²SCAN+rVV10 relaxation of a molecule in our DFT code, with the learned potential OrbMol-v2 choosing the steps (5 atoms): 16 s on 16 vCPUs (AMD EPYC).", "r²SCAN+rVV10 single point of a molecule in our DFT code, with a search for lower electronic states (5 atoms): 40 s on 8 vCPUs (AMD EPYC).", "rev-vdW-DF2 single point of a molecule in our DFT code, with a search for lower electronic states (5 atoms): 21 s on 8 vCPUs (AMD EPYC).", "RPBE single point of a molecule in our DFT code, with a search for lower electronic states (5 atoms): 13 s on 8 vCPUs (AMD EPYC).", "HSE06-D3(BJ) single point of a molecule in our DFT code, with a search for lower electronic states (5 atoms): 28 s on 8 vCPUs (AMD EPYC).", "ωB97M-V single point of a molecule in our DFT code, with a search for lower electronic states (5 atoms): 72 s on 8 vCPUs (AMD EPYC)."]}